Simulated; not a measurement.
{"formula": "Pd3In7", "space_group": "Im-3m", "property": "surface energy and work function", "of": {"face": "(1 0 0)", "terminations": ["Pd, with 4 In at 0.10 Å beneath it as cut", "Pd4In4, with Pd at 1.44 Å beneath it as cut"]}, "method": {"name": "r²SCAN on a slab", "program": "dft", "known_error": "In our r²SCAN tests, work functions were 0.2 eV too low on average and up to 0.7 (37 faces of 16 crystals), and five elements' mean surface energies within 21% of measurement; compounds' are untested."}, "notes": ["The surface stress is rough: in our test on one face of a metal, it went from 0.8 to 1.9 N/m with the mesh and the thickness.", "The cut breaks 17.7 Pd–In (2.78 to 2.80 Å), 8.9 In–In (3.08 to 3.36 Å) and 1.1 Pd–Pd (2.88 Å) bonds per nm², for the two new faces together.", "The slab's two sides differ, so its energy and stress are their means, and any pair of numbers is in the order of the terminations.", "The slab is bare and stoichiometric. A learned potential (PET-OMat) chose its cut and starting positions, from which r²SCAN relaxed it, with its middle held. A reconstruction may have been missed, and no other thickness was tried."], "structure": {"cell": {"a": 9.502}, "sites": [["Pd", "12e", 0.3482, 0, 0], ["In", "12d", 0.25, 0, 0.5], ["In", "16f", 0.1618, 0.1618, 0.1618]], "relaxed_in": "r²SCAN", "starting_structure": "a calculated one from the Materials Project", "slab": {"atoms": 60, "thickness_A": 14.3, "surface_cell": {"a": 9.5, "b": 9.5, "gamma": 90.0}}}, "values": {"mean_surface_energy_J_per_m2": 1.03, "work_function_eV": [4.2, 4.25], "mean_tensile_surface_stress_averaged_over_directions_N_per_m": 0.3, "outer_atoms_move_out_from_slab_middle_A": [{"Pd": -0.32}, {"Pd": -0.2, "In": -0.05}]}, "ground_state": {"method": "r²SCAN", "program": "dft", "energy_above_hull_meV_per_atom": 0, "magnetic_order": "none"}, "notes_on_the_results": {"notes": ["Another cut of this face gives 1.04 J/m², as the mean of its two sides.", "Another cut of this face gives 1.08 J/m²."]}, "run_times": {"this_property": ["The learned potential PET-OMat, first guess at the structure, which DFT may not use (20 atoms): 10 s on 4 vCPUs (AMD EPYC).", "The learned potential PET-OMat, screening and relaxations of candidate slabs, 3 runs (at most 112 atoms): from 68 s (1 face) to 4.5 min (7 faces) on 16 vCPUs (AMD EPYC), summing to 6.9 min.", "r²SCAN relaxation in a fixed cell, 6 runs (cell with vacuum): from 59 s (40 atoms, 25 k-points, 4 steps) to 2.6 min (60 atoms, 16 k-points, 7 steps) on 16 vCPUs (AMD EPYC), summing to 8.8 min.", "r²SCAN single point, 9 runs: from 35 s (20 atoms, 490 k-points) to 2.7 min (20 atoms, 600 k-points) on 16 vCPUs, summing to 12 min.", "Together these used 7.3 vCPU-hours.", "These runs were for 6 cuts of its faces together."]}}